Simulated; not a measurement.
{"formula": "Rb2AsOF5", "space_group": "I4mm", "property": "effective masses", "method": {"name": "r²SCAN without spin–orbit coupling or phonons, as the bare bands' conductivity masses, averaged over each edge's carriers at 300 K", "program": "The DFT code and BoltzTraP2 26.3.1", "known_error": "We have no test on bands as narrow as its holes', whose masses depend strongly on the functional, and whose real carriers often hop as small polarons, while in our tests the electrons' masses of 12 semiconductors were 8% off HSE06's."}, "notes": ["A carrier's mass is the harmonic mean over directions.", "The distance to the next band is the least at one k-point, among the states within 0.1 eV of the edge.", "Values are capped at 50 mₑ. A heavier mass is only rough, and the interpolation's noise can make it far too light.", "The remaining notes are on the crystal's structure and ground state.", "The gap of a halide in r²SCAN is typically 25 to 35% too narrow, by our tests."], "values": {"electron_mass_mₑ": 0.83, "electron_masses_by_direction_mₑ": {"in the ab plane": 0.85, "along c": 0.8}, "electron_density_of_states_mass_mₑ": 0.81, "effective_density_of_conduction_states_at_300_K_per_cm3": 1.8e+19, "conduction_bottom_at": "Γ", "distance_to_the_next_conduction_band_eV": 3.49, "hole_mass_mₑ": 6.8, "hole_masses_by_direction_mₑ": {"in the ab plane": 4.7, "along c": "over 50"}, "hole_density_of_states_mass_mₑ": 19, "effective_density_of_valence_states_at_300_K_per_cm3": 2.1e+21, "valence_top_at": "Γ", "distance_to_the_next_valence_band_eV": 0.0}, "structure": {"cell": {"a": 5.905, "c": 8.992}, "sites": [["Rb", "4b", 0, 0.5, 0], ["As", "2a", 0, 0, 0.2373], ["O", "2a", 0, 0, 0.0531], ["F", "2a", 0, 0, 0.44], ["F", "8c", 0.2145, 0.2145, 0.2609]], "relaxed_in": "r²SCAN", "starting_structure": "a calculated one from the Alexandria database"}, "ground_state": {"method": "r²SCAN", "program": "dft", "energy_above_hull_meV_per_atom": 0, "magnetic_order": "none"}, "notes_on_the_results": {"notes": ["Holes, whose edge lies at Γ: 4.72 mₑ in the ab plane and 62 along c, with a harmonic mean of 6.83. Their density-of-states mass, with all bands and valleys, is 19.2 mₑ. Two bands meet at the edge, to within 5 meV."]}, "run_times": {"this_property": ["r²SCAN single point with band energies, 3 runs (9 atoms, 75 k-points): from 7 s (bands at 1 k-point) to 30 s (bands at 128 k-points) on 4 vCPUs (Intel Xeon), summing to 52 s.", "r²SCAN single point with band energies, 3 runs (9 atoms, 75 k-points): from 15 s (bands at 194 k-points) to 33 s (bands at 320 k-points) on 16 vCPUs (Intel Xeon), summing to 68 s.", "BoltzTraP2, band interpolation and Boltzmann transport (9 atoms, 3 bands, 334 irreducible k-points): 4 s on 4 vCPUs (AMD EPYC).", "Together these used 22 vCPU-minutes."]}}